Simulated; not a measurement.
{"what": "Modifying a surface, as before an etch: added Br, on bare Al(111)", "coverage": "9 Br atoms in the cell, which is 10.9 per nm², or 3/4 for each (1×1) cell of the unreconstructed face", "series": "The coverage changes, through 1, 3, 4, 6, 9 and 12 in the cell.", "method": "Plane-wave PAW DFT in our DFT code, with a smooth cutoff centred on 570 eV, a shifted 4×4 mesh, a dipole correction, and Gaussian smearing of 0.2 eV, extrapolated to zero. Slabs and gases were relaxed in r²SCAN+rVV10. RPBE and rev-vdW-DF2 are single points on the r²SCAN+rVV10 structures and lattice, and of those only rev-vdW-DF2 has dispersion. The cell keeps the untreated lattice, so a modified layer can be strained. Energies have no zero-point, thermal or spin–orbit terms, and none is a barrier. Each slab's energy had a search for lower electronic states, spin-polarised ones included. Each gas is the lowest of a few shapes, in each functional's own lowest spin, which needn't be the measured ground state.", "starting_surface": "Al₆₀, over 82.7 Å². The slab was cut from the bulk crystal, with 5 atomic layers. The lowest 2 are held at the bulk's places.", "search": "Basin hopping with short anneals, on the learned potentials PET-MAD-XS and PET-MAD-S (1.6), which have no spin, tried 9,840 structures, with the added atoms on the surface, in its bonds and beneath it. From the lowest, 400 more were tried on another learned potential. In at least one round the lowest there didn't count, as part of its layer had come off or stood too high. The lowest structures at a lower coverage (repeated at other sites), at a neighbouring coverage (after a further search) and with other added elements were also tried here, first on a learned potential. The surface's own atoms could move, but none was added or lost. A structure didn't count if a molecule had come off, if two like added atoms had bonded, if one lay among the held atoms, or if it stood over 6 Å above the starting top. DFT calculated 20 of them and relaxed 10, with PET-MAD-S choosing the optimiser's steps. DFT ranked them without spin, apart from the few that had a search for lower states. The lowest in this cell needn't be the real surface's form, nor one that it can reach.", "known_errors": "This kind's check against measurements passed for structures, and missed for energies and levels. In r²SCAN+rVV10, 25 bond lengths of adatoms on metals, Si and Ge were off by a mean 1.3% (0.03 Å), and the commonest site was right in all 30 layers, though for I on Ni(100) the lowest structure was a rebuilt one, and not the measured overlayer. It overbound H, O, Cl and I on metals by a mean 12% of the bond to the free atom (0.41 eV in 14 cases, against a mark of 8%), and by 28% in the four with a halogen. On those 14, rev-vdW-DF2 erred by 12% and RPBE by 5%. They take the lowest calculated coverage, which can be below the measured one. In r²SCAN+rVV10, eight changes of a work function, ionisation energy or electron affinity were off by a mean 38% (0.51 eV, against a mark of 25%), and 11 of 12 measured signs were right. The largest error was 87% (2.6 eV), for O on diamond, where the search found a rebuilt layer that the real surface needn't have. Against nine measured enthalpies of reactions among main-group gases, the bare electronic energies were off by a mean 2% (0.16 eV) in r²SCAN+rVV10, 8% in RPBE, 5% in rev-vdW-DF2 and 2% in HSE06. Against four of tungsten's fluorides, which also lack spin–orbit coupling, r²SCAN+rVV10 overbound by a mean 7% (0.9 eV). Removal energies haven't been checked against measurements, and aren't etch rates. They can jump by several eV between coverages, with how well the hole heals. Of about 1,600 whose remaining atoms another calculation also reached, a fifth were over 10% lower with the rest in its lowest known form. RPBE's removal energies can be far below the others'. In one test each on Si, TiN and HfO₂, relaxing the slabs in RPBE at its own volume raised them by 1, 5 and 19% (up to 0.65 eV), which closed under a fifth of that difference. A second search, twice as hard and from another seed, ended over 0.05 eV a cell above or below the first in 3 of 78 plain overlayers, and in 33 of 76 rebuilt layers. Those 33 differed by a median 3% of the mean reaction energy (0.04 eV), and four by over 10%. On the same structures and one k-point, VASP differed from our DFT code by a mean 0.7% in both 173 reaction energies (0.01 eV) and 100 removal energies (0.03 eV). Lower structures can still have been missed. A rebuilt layer's shift of levels depends on the structure that its search ended in, which all the methods share. In 76 such layers a second search moved it by a mean 22% (0.24 eV) in r²SCAN+rVV10, and by up to 2 eV, with a change of sign. It moved 78 plain overlayers' shifts by a mean 4%, and seven of those by 0.05 to 0.5 eV.", "lowest_structure_in_r²SCAN+rVV10": "Back bonds broken in the cell: 17. Added atoms that lie beneath a neighbour: 4. Atoms other than H, N, O, S and halogens that lie over 1.2 Å from the starting places that they best match: 2 Al (up to 5.2 Å; 2 lifted by over 1.5 Å, and at most 3.7).", "reaction_energies_eV (negative is downhill)": [{"reaction": "1/2 Br₂(g) → Br(surface)", "mean_from_the_starting_surface": {"r²SCAN+rVV10": -1.91, "RPBE": -1.4, "rev-vdW-DF2": -1.79}, "methods_on_its_sign": "they agree", "mean_from_6_to_9_in_the_cell": {"r²SCAN+rVV10": -1.84, "RPBE": -1.26, "rev-vdW-DF2": -1.72}}, {"reaction": "Br(g) → Br(surface)", "mean_from_the_starting_surface": {"r²SCAN+rVV10": -3.08, "RPBE": -2.51, "rev-vdW-DF2": -3.03}, "methods_on_its_sign": "they agree"}, {"reaction": "HBr(g) → Br(surface) + 1/2 H₂(g)", "mean_from_the_starting_surface": {"r²SCAN+rVV10": -1.39, "RPBE": -0.92, "rev-vdW-DF2": -1.34}, "methods_on_its_sign": "they agree"}], "taking_off_an_atom": {"about": "The energy to take one atom of the surface into the gas, alone or with ligands from within 5 Å. PET-MAD-S ranked up to 12 unlike atoms that have enough within that reach, mostly with only their own and the nearest others, and DFT relaxed what the easiest of those left behind. That had no further search, so each value is an upper bound on its reaction's energy in this cell. A lone atom was taken from a modified site. Bonds and moves are net changes, since a like atom can drop into the hole. Only these products were tried.", "from_this_surface": [{"leaves_as": "AlBr₂(g)", "its_unpaired_electrons_in_r²SCAN+rVV10": 1, "energy_eV": {"r²SCAN+rVV10": 2.25, "RPBE": 1.18, "rev-vdW-DF2": 2.15}, "methods_on_the_sign": "they agree", "bonds_cut": {"Al–Br": 2}, "net_bonds_gained_by_the_rest": {"Al–Br": 2}, "its_ligands": "It had 2 of its 2 ligands already.", "atoms_tried": 9, "largest_move_of_the_rest_Å": 1.0}, {"leaves_as": "AlBr(g)", "its_unpaired_electrons_in_r²SCAN+rVV10": 0, "energy_eV": {"r²SCAN+rVV10": 2.19, "RPBE": 1.28, "rev-vdW-DF2": 1.73}, "methods_on_the_sign": "they agree", "bonds_cut": {"Al–Br": 1, "Al–Al": 8}, "net_bonds_gained_by_the_rest": {"Al–Al": 1}, "its_ligands": "It had none of its 1 ligand, and took 1 from other atoms.", "atoms_tried": 9, "largest_move_of_the_rest_Å": 1.51}, {"leaves_as": "AlBr₃(g)", "its_unpaired_electrons_in_r²SCAN+rVV10": 0, "energy_eV": {"r²SCAN+rVV10": 0.92, "RPBE": -0.6, "rev-vdW-DF2": 0.87}, "methods_on_the_sign": "they disagree, though the two with dispersion agree", "bonds_cut": {"Al–Br": 2}, "net_bonds_gained_by_the_rest": {"Al–Br": 1}, "its_ligands": "It had 3 of its 3 ligands already.", "atoms_tried": 9, "largest_move_of_the_rest_Å": 1.64}], "from_the_starting_surface": [{"leaves_as": "Al(g)", "its_unpaired_electrons_in_r²SCAN+rVV10": 1, "energy_eV": {"r²SCAN+rVV10": 4.39, "RPBE": 3.73, "rev-vdW-DF2": 3.83}, "methods_on_the_sign": "they agree", "bonds_cut": {"Al–Al": 9}, "atoms_tried": 1, "largest_move_of_the_rest_Å": 0.04}]}, "the_modified_layer": {"about": "All in r²SCAN+rVV10, as means over each group. For the surface's own atoms, two numbers are the values before and after the modification. Bonds are judged by distance. A back bond joins two of the starting surface's atoms, other than H and terminal groups, and counts as broken once it's 25% longer or another atom has gone into it. ICOHP (more negative for a stronger covalent bond, and not a bond energy) and the bond order ICOBI come from our DFT code's own, still provisional projection, and compare only between bonds of the same elements. Bader's charges are left out where their basins are in doubt. Löwdin's depend on the projection, and show only trends.", "added_atoms": [{"atoms": "4 Br, bonded to 1 Al", "height_over_those_Å": 0.87, "Bader_charge_e": -0.78, "Löwdin_charge_e": -0.21, "Br–Al": {"length_Å": 2.254, "ICOHP_eV": -6.6, "ICOBI": 0.93}}, {"atoms": "4 Br, bonded to 2 Al, with at least one of those over 0.6 Å above it", "height_over_those_Å": 0.69, "Bader_charge_e": -0.82, "Löwdin_charge_e": -0.11, "Br–Al": {"length_Å": 2.529, "range_Å": [2.35, 2.76], "ICOHP_eV": -3.89, "ICOBI": 0.53}}, {"atoms": "1 Br, bonded to 2 Al", "height_over_those_Å": 1.93, "Bader_charge_e": -0.83, "Löwdin_charge_e": -0.07, "Br–Al": {"length_Å": 2.509, "ICOHP_eV": -3.7, "ICOBI": 0.52}}], "lowest_and_highest_added_atom_over_the_starting_top_Å": [1.87, 5.78], "mean_distance_to_the_nearest_like_added_atom_Å": {"Br": 3.63}, "the_surface's_atoms": [{"atoms": "6 Al, bonded to 1 Br of the added atoms", "rise_Å": -0.01, "Bader_charge_e": [0.01, 0.36], "change_of_Löwdin_charge_e": 0.08, "back_bonds_an_atom": {"before": 9.0, "kept": 7.8, "broken": 1.2}, "kept_back_bonds": {"to": "Al", "length_Å": [2.835, 2.836], "ICOHP_eV": [-1.93, -2.0], "ICOBI": [0.3, 0.307]}}, {"atoms": "2 lifted Al, bonded to 4 Br of the added atoms", "rise_Å": 3.71, "Bader_charge_e": [0.01, 2.37], "change_of_Löwdin_charge_e": 0.64, "back_bonds_an_atom": {"before": 9.0, "kept": 0.0, "broken": 9.0}}], "broken_back_bonds_in_the_cell": 17}, "levels_eV": {"work_function_before_and_after": {"r²SCAN+rVV10": [4.19, 5.6], "RPBE": [4.02, 5.4], "rev-vdW-DF2": [4.24, 5.63]}, "its_change": {"r²SCAN+rVV10": 1.41, "RPBE": 1.38, "rev-vdW-DF2": 1.39}}, "other_structures": {"others_that_r²SCAN+rVV10_relaxed_to_within_0.01_to_0.2_eV_a_cell": 5, "some_with_other_sites_or_bonds (which needn't be the next lowest)": [{"r²SCAN+rVV10_energy_above_this_one_eV_a_cell": 0.06, "added_atoms": "4 Br bonded to 2 Al; 3 Br bonded to 1 Al; 2 Br bonded to 2 Al, with at least one of those over 0.6 Å above it. Broken bonds of the surface's own: 15."}]}, "structure": {"about": "Relaxed in r²SCAN+rVV10, in Cartesian Å, and without its 36 deepest atoms.", "cell": [[9.77, 0.0, 0.0], [-4.885, 8.461, 0.0], [0.0, 0.0, 29.0]], "added": ["Br 1.11 6.25 17.08", "Br 1.79 1.98 17.05", "Br -2.26 7.46 14.70", "Br 4.16 6.17 14.65", "Br 6.28 0.18 14.16", "Br -0.17 1.58 13.94", "Br 3.52 2.44 13.76", "Br 0.78 5.03 13.55", "Br 7.02 4.18 13.16"], "others": ["Al 1.95 6.52 15.03", "Al 1.93 1.15 14.98", "Al 1.59 8.43 11.46", "Al 4.03 1.48 11.29", "Al 8.94 1.27 11.28", "Al 1.65 5.69 11.25", "Al 4.04 7.01 11.25", "Al -3.27 5.74 11.24", "Al 6.54 2.70 11.22", "Al -0.88 7.19 11.17", "Al -3.30 8.46 11.14", "Al 4.06 4.27 11.07", "Al 0.83 4.24 9.07", "Al -1.58 2.82 9.02", "Al -1.61 5.62 8.99", "Al 0.80 1.45 8.95", "Al 5.76 4.25 8.95", "Al 3.23 2.81 8.94", "Al 0.83 7.06 8.91", "Al 3.23 8.45 8.90", "Al 5.70 1.37 8.89", "Al 3.26 0.02 8.86", "Al -4.08 7.07 8.85", "Al 3.26 5.67 8.84"]}, "run_times": ["r²SCAN+rVV10 relaxation of the starting surface in our DFT code, with other functionals' single points (60 atoms): 284 s on 16 vCPUs (AMD EPYC).", "r²SCAN+rVV10 relaxations of a gas in our DFT code, with other functionals' single points, 8 runs (1 to 4 atoms): 29 to 1,477 s each on 8 vCPUs (AMD EPYC, AMD EPYC 9755, Intel Xeon).", "relaxations with the treatment undone, on the learned potential PET-MAD-S (1.6): 12 s on 32 vCPUs (Intel Xeon 6975P-C).", "r²SCAN+rVV10 relaxations of the surfaces that products leave behind, in our DFT code, with other functionals' single points, 2 runs (59 to 66 atoms): 225 to 589 s each on 32 vCPUs (AMD EPYC, Intel Xeon).", "basin hopping on the learned potentials PET-MAD-XS and PET-MAD-S (1.6), 3 runs (69 atoms): 912 to 1,437 s each on 16 vCPUs (AMD EPYC, Intel Xeon).", "random changes to structures, with no calculation, 2 runs: 5 s each on 4 vCPUs (AMD EPYC).", "relaxations with a learned potential, and not DFT, 5 runs (69 atoms): 1 to 19 s each on one shared H100.", "r²SCAN+rVV10 relaxations of a coverage's candidates in our DFT code, with other functionals' single points (69 atoms): 1,279 s on 32 vCPUs (AMD EPYC).", "a look for atoms to remove, on the learned potential PET-MAD-S (1.6): 58 s on 32 vCPUs (AMD EPYC 9755)."]}